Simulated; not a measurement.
{"formula": "FeHP2O7", "space_group": "P2_1/c", "property": "altermagnetism and spin splitting", "method": {"name": "r²SCAN+U (U = 2.5 eV on Fe)", "program": "dft", "known_error": "Its classing of a given order agreed with a second analysis for all 137 antiferromagnets in our tests, so it is as sure as the calculated order and structure."}, "notes": ["The remaining notes are on the crystal's structure and ground state.", "In our tests on oxides, the gap in r²SCAN with a U missed measured ones by 0.5 eV on average, and was about as often too wide as too narrow.", "r²SCAN+U can choose the wrong magnetic order, or give one to a crystal that really has none."], "values": {"is_altermagnet": false, "largest_spin_moment_within_a_sphere_μB": 4.03, "best_other_order_less_best_altermagnet_meV_per_magnetic_atom": -4.4}, "structure": {"cell": {"a": 7.409, "b": 8.307, "c": 9.828, "beta": 124.71}, "sites": [["Fe", "4e", 0.0457, 0.1977, 0.0225], ["H", "4e", 0.3839, 0.1173, 0.4943], ["P", "4e", 0.061, 0.5096, 0.2388], ["P", "4e", 0.4247, 0.7175, 0.3054], ["O", "4e", 0.0032, 0.5036, 0.3664], ["O", "4e", 0.0718, 0.1592, 0.6887], ["O", "4e", 0.0896, 0.1208, 0.4057], ["O", "4e", 0.2699, 0.7303, 0.6285], ["O", "4e", 0.3053, 0.5794, 0.3389], ["O", "4e", 0.36, 0.1511, 0.1503], ["O", "4e", 0.4607, 0.6449, 0.9262]], "relaxed_in": "r²SCAN+U (U = 2.5 eV on Fe)", "starting_structure": "a calculated one from the Materials Project"}, "ground_state": {"method": "r²SCAN+U", "program": "dft", "energy_above_hull_meV_per_atom": 6, "magnetic_order": "antiferromagnetic"}, "notes_on_the_results": {"notes": ["In the calculated order, spins are opposed in all of the Fe–Fe pairs at 3.33 Å. The real crystal's pattern can be another.", "It isn't an altermagnet, since a translation takes one spin's atoms to the other's, which makes the two spins' bands the same at every k-point. Of the orders that were searched, the best altermagnet lies 4.4 meV per Fe higher. That compares the best order of each sort on the structure and k-points of the search's rougher runs, and so leaves out what each gains by relaxing.", "The remaining notes are on the crystal's structure and ground state.", "The crystal lies 6 meV per atom above another structure of this formula, one from the Materials Project in space group P2_1/c too but with its atoms arranged differently."]}}